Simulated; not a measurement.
{"material": "V₅Si₃ on Cd₂SeTe(001)", "family": "metallic compounds on III–V and II–VI semiconductors", "design": {"semiconductor": "Cd2SeTe", "face": "(001)", "contact": "V5Si3"}, "name": "V₅Si₃ on Cd₂SeTe(001)", "semiconductor": "Cd2SeTe", "semiconductor_face": "(001)", "contact": "V5Si3", "contact_structure": "relaxed from COD 1539602", "contact_space_group": "I4/mcm", "spin": "none, so any magnetic order is left out", "terminating_element": null, "segregated_element": null, "method": "Periodic cells of alternating semiconductor and contact, each with two interfaces and its own orientation of the contact, which takes the strain. The learned potential PET-MAD chose each cell's endings and arrangement. Our DFT code then relaxed all but the semiconductor's middle in r²SCAN (with that build's own PAW datasets, at 480 eV). That build's own runs of the bulk crystals set its energies and levels against tables of the crystals' lattices, energies of formation and HSE06 band edges. Those tables and the comparison with measurements were made beforehand, with older builds of our DFT code. A barrier joins r²SCAN's Fermi level to the bulk's HSE06 band edges through the electrostatic potential in that middle, with spin–orbit coupling in the valence edge. It and the interface energy are means of the cell's two interfaces. The interface energy is against the bulk semiconductor and the strained contact, whose strain energy is the learned potential's, at the chemical potentials given, which are in the middle of any range that is left free, and against the pure element for any added atoms. That with no reservoir has each cell at the potentials that favour it least, of those that the two crystals allow with the difference between the two mixed elements held as given. A relaxation has settled once its forces are under 0.12 eV/Å and the next step promises under 0.03 eV, or once they are under 0.35 eV/Å and two steps have gained under 0.03 eV.", "check_against_measurements": {"summary": "This method failed its comparison with measurements on such contacts. Against 47 published barriers of cleanly laid contacts on III–V crystals, nearly all pure metals and two on an antimony-covered face, it was 0.30 eV off (root mean square), and 0.19 eV too low on average. The difference between two contacts on one crystal was 0.22 eV off, which is worse than the 0.17 eV of predicting none, though the difference between two semiconductors under one metal did beat that. These compounds, the ordered alloys and interface energies are unchecked. So these values are this method's, and aren't known to be a real contact's.", "properties": {}}, "notes": ["with one cell, the barrier is that of the arrangement found, and another search could give a different one", "every interface is clean and at 0 K; the search lets the outer 3 to 4 Å of each crystal mix, which for a reactive metal can take up most or all of the contact, as that may be only 11 Å thick", "the search is short and can miss the lowest arrangement, and the barriers have no image lowering or band bending", "the k-mesh is shifted to leave out the zone's centre, so states at a band's very edge aren't sampled; a negative barrier means that the Fermi level lies in the band, and its size is rough", "VASP supplied the band edges' small steps from the k-mesh to the true extrema, and the spin–orbit shift", "the two mixed elements' chemical potentials differ as the energies of formation of CdSe and CdTe do, or as nearly as the contact allows", "Cd₂SeTe is an ordered crystal, which stands for the alloy with equal parts", "a parent compound's calculated gap is 0.2 to 0.4 eV too narrow, so this crystal's is probably narrower than the real alloy's", "the comparison with measurements above has no II–VI crystal; in a separate one, electron barriers on ZnS, ZnTe and CdTe were nearly 0.4 eV too low"], "caution": "Some of these results are doubtful; see the notes after them.", "electron_barrier_eV": 0.03, "hole_barrier_eV": 1.07, "hse06_band_gap_eV": 1.1, "interface_energy_J_per_m2": 1.44, "interface_energy_with_no_reservoir_J_per_m2": 1.97, "values_are": "means over the cells", "cells_without_a_result": 0, "barrier_standard_error_eV": 0.14, "barrier_standard_error_is": "from the 0.14 eV by which such a contact's cells usually scatter", "chemical_potentials_against_the_elements_eV": {"Cd": -0.55, "Se": -0.95, "Te": -0.55, "V": -0.5, "Si": -0.83}, "cells": [{"contact_face": "(100)", "contact_strains_percent": [-3.8, -4.2], "area_angstrom2": 81.0, "formula": "Cd35Se21Si36Te21V63", "electron_barrier_eV": 0.03, "hole_barrier_eV": 1.07, "interface_energy_J_per_m2": 1.44, "k_mesh": [4, 4, 1], "largest_force_eV_per_angstrom": 0.093, "relaxation_settled": true, "thickest_mixed_layer_angstrom": 0.0, "contact_atoms": 99, "contact_atoms_over_3.6_angstrom_from_the_semiconductors": 72, "structure_from_the_learned_potential": {"lattice_angstrom": [[9.0, 0.0, 0.0], [0.0, 9.002, 0.0], [1.263, -0.963, 45.823]], "species": ["V", "V", "Si", "V", "V", "Si", "Si", "Si", "V", "V", "V", "V", "Si", "Si", "Si", "Si", "V", "V", "V", "V", "V", "V", "V", "Se", "Se", "Te", "Se", "Se", "Se", "Cd", "Cd", "Cd", "Cd", "Te", "Te", "Te", "Te", "Cd", "Cd", "Cd", "Cd", "Se", "Se", "Se", "Se", "Cd", "Cd", "Cd", "Cd", "Te", "Te", "Te", "Te", "Cd", "Cd", "Cd", "Cd", "Se", "Se", "Se", "Se", "Cd", "Cd", "Cd", "Cd", "Te", "Te", "Te", "Te", "Cd", "Cd", "Cd", "Cd", "Se", "Se", "Se", "Se", "Cd", "Cd", "Cd", "Cd", "Te", "Te", "Te", "Te", "Cd", "Cd", "Cd", "Cd", "Se", "Se", "Se", "Se", "Cd", "Cd", "Cd", "Te", "Te", "Te", "Te", "V", "V", "V", "V", "Si", "Si", "Si", "Si", "V", "V", "V", "V", "Si", "Si", "Si", "Si", "V", "V", "V", "V", "V", "V", "V", "V", "Si", "Si", "Si", "Si", "V", "V", "V", "V", "V", "V", "V", "V", "Si", "Si", "Si", "Si", "V", "V", "V", "V", "V", "V", "Si", "Si", "Si", "Si", "V", "V", "V", "V", "V", "V", "Si", "Si", "Si", "Si", "V", "V", "V", "V", "V", "V", "V", "V", "Si", "Si", "Si", "Si", "V", "V", "V", "V"], "cartesian_positions_angstrom": [[1.493, 8.772, -18.335], [1.495, 4.272, -18.321], [5.991, 6.525, -18.32], [1.482, 2.028, -18.315], [1.502, 6.529, -18.315], [6.004, 8.778, -18.291], [5.994, 4.27, -18.295], [5.998, 2.021, -18.276], [8.04, 0.908, -17.512], [7.99, 5.419, -17.472], [3.997, 7.649, -17.438], [3.984, 3.139, -17.414], [2.909, 0.898, -16.759], [0.014, 3.184, -16.744], [2.929, 5.376, -16.712], [0.046, 7.659, -16.712], [6.698, 7.623, -16.267], [5.289, 5.407, -16.249], [5.271, 0.883, -16.227], [6.692, 3.152, -16.209], [2.276, 7.638, -15.744], [2.2, 3.102, -15.688], [0.764, 5.464, -15.654], [4.615, 3.238, -14.908], [4.647, 7.569, -14.898], [7.54, 0.812, -14.82], [7.337, 5.404, -14.818], [1.87, 0.779, -14.459], [1.201, 4.064, -13.612], [7.654, 2.989, -12.908], [1.796, 6.712, -13.123], [6.484, 6.563, -12.37], [2.551, 2.013, -12.166], [8.872, 6.788, -10.98], [5.056, 2.31, -11.121], [4.05, 6.758, -11.121], [0.17, 2.155, -10.678], [4.488, 4.493, -9.369], [4.508, 0.045, -9.423], [9.015, 4.549, -9.211], [8.937, 8.88, -9.079], [6.646, 8.98, -7.783], [6.721, 4.522, -7.828], [2.297, -0.006, -7.831], [2.293, 4.509, -7.814], [6.75, 6.751, -6.324], [6.75, 2.25, -6.324], [2.25, 6.751, -6.324], [2.25, 2.25, -6.324], [0.0, 6.751, -4.631], [0.0, 2.25, -4.631], [4.5, 6.751, -4.631], [4.5, 2.25, -4.631], [0.0, 0.0, -2.94], [0.0, 4.501, -2.94], [4.5, 0.0, -2.94], [4.5, 4.501, -2.94], [6.75, 9.002, -1.47], [6.75, 4.501, -1.47], [2.25, 0.0, -1.47], [2.25, 4.501, -1.47], [6.75, 6.751, 0.0], [6.75, 2.25, 0.0], [2.25, 6.751, 0.0], [2.25, 2.25, 0.0], [0.0, 6.751, 1.693], [0.0, 2.25, 1.693], [4.5, 6.751, 1.693], [4.5, 2.25, 1.693], [0.0, 0.0, 3.384], [0.0, 4.501, 3.384], [4.5, 0.0, 3.384], [4.5, 4.501, 3.384], [6.75, 9.002, 4.854], [6.75, 4.501, 4.854], [2.25, 0.0, 4.854], [2.25, 4.501, 4.854], [6.75, 6.751, 6.324], [6.75, 2.25, 6.324], [2.25, 6.751, 6.324], [2.25, 2.25, 6.324], [0.015, 6.745, 8.049], [0.006, 2.246, 8.003], [4.487, 6.746, 8.045], [4.494, 2.241, 8.015], [4.367, 4.475, 9.706], [0.163, 4.461, 9.7], [4.358, 0.01, 9.711], [0.152, 0.027, 9.695], [6.774, 4.496, 11.037], [6.767, 8.99, 11.037], [2.25, 0.191, 11.369], [2.263, 4.287, 11.368], [2.08, 6.74, 11.698], [6.728, 2.239, 12.475], [6.704, 6.739, 12.494], [8.937, 6.69, 14.382], [8.916, 2.188, 14.394], [5.549, 4.441, 14.501], [5.548, 8.946, 14.501], [6.565, 6.686, 15.812], [6.565, 2.186, 15.819], [7.984, 4.434, 15.842], [7.984, 8.939, 15.843], [1.287, 4.435, 16.468], [4.266, 6.687, 16.474], [4.263, 2.187, 16.475], [1.288, 8.94, 16.466], [0.337, 6.687, 17.154], [0.334, 2.186, 17.158], [5.179, 4.436, 17.195], [5.179, 8.937, 17.193], [7.266, 5.562, 17.902], [7.265, 7.811, 17.903], [7.265, 3.311, 17.907], [7.264, 1.061, 17.907], [2.773, 5.558, 17.99], [2.769, 7.813, 17.989], [2.771, 1.06, 17.991], [2.769, 3.313, 17.994], [0.258, 4.438, 18.746], [0.258, 8.937, 18.743], [5.279, 6.685, 18.756], [5.278, 2.185, 18.757], [4.273, 4.436, 19.574], [4.272, 8.936, 19.569], [1.26, 6.685, 19.555], [1.259, 2.183, 19.557], [7.93, 6.688, 20.053], [7.929, 2.189, 20.055], [6.607, 4.437, 20.058], [6.606, 8.937, 20.059], [2.089, 4.434, 20.628], [2.091, 8.934, 20.627], [3.442, 6.688, 20.629], [3.441, 2.185, 20.63], [5.782, 6.687, 21.164], [5.781, 2.189, 21.165], [8.754, 4.437, 21.163], [8.755, 8.939, 21.157], [4.812, 4.438, 22.039], [4.81, 8.938, 22.03], [0.728, 6.686, 22.029], [0.729, 2.185, 22.03], [7.273, 7.81, 22.748], [7.266, 3.312, 22.755], [2.768, 5.561, 22.752], [2.768, 1.061, 22.752], [2.769, 7.812, 22.751], [2.769, 3.311, 22.752], [7.266, 5.561, 22.755], [7.27, 1.063, 22.749], [4.803, 6.686, 23.475], [4.803, 2.187, 23.48], [0.731, 8.936, 23.467], [0.732, 4.435, 23.473], [8.768, 6.687, 24.347], [8.764, 2.183, 24.346], [5.78, 8.935, 24.336], [5.774, 4.436, 24.356], [3.443, 8.938, 24.877], [3.438, 4.434, 24.882], [2.102, 6.682, 24.88], [2.1, 2.191, 24.882], [6.604, 6.693, 25.4], [6.6, 2.178, 25.411], [7.935, 8.94, 25.414], [7.938, 4.433, 25.405], [1.258, 8.94, 25.932], [1.257, 4.442, 25.95], [4.286, 6.684, 25.958], [4.281, 2.178, 25.97], [0.301, 6.688, 26.802], [0.29, 2.191, 26.793], [5.252, 8.935, 26.762], [5.214, 4.429, 26.809]]}, "structure_relaxed_in_r2scan": {"lattice_angstrom": [[9.0, 0.0, 0.0], [0.0, 9.002, 0.0], [1.267, -0.972, 45.84]], "species": ["V", "V", "Si", "V", "V", "Si", "Si", "Si", "V", "V", "V", "V", "Si", "Si", "Si", "Si", "V", "V", "V", "V", "V", "V", "V", "Se", "Se", "Te", "Se", "Se", "Se", "Cd", "Cd", "Cd", "Cd", "Te", "Te", "Te", "Te", "Cd", "Cd", "Cd", "Cd", "Se", "Se", "Se", "Se", "Cd", "Cd", "Cd", "Cd", "Te", "Te", "Te", "Te", "Cd", "Cd", "Cd", "Cd", "Se", "Se", "Se", "Se", "Cd", "Cd", "Cd", "Cd", "Te", "Te", "Te", "Te", "Cd", "Cd", "Cd", "Cd", "Se", "Se", "Se", "Se", "Cd", "Cd", "Cd", "Cd", "Te", "Te", "Te", "Te", "Cd", "Cd", "Cd", "Cd", "Se", "Se", "Se", "Se", "Cd", "Cd", "Cd", "Te", "Te", "Te", "Te", "V", "V", "V", "V", "Si", "Si", "Si", "Si", "V", "V", "V", "V", "Si", "Si", "Si", "Si", "V", "V", "V", "V", "V", "V", "V", "V", "Si", "Si", "Si", "Si", "V", "V", "V", "V", "V", "V", "V", "V", "Si", "Si", "Si", "Si", "V", "V", "V", "V", "V", "V", "Si", "Si", "Si", "Si", "V", "V", "V", "V", "V", "V", "Si", "Si", "Si", "Si", "V", "V", "V", "V", "V", "V", "V", "V", "Si", "Si", "Si", "Si", "V", "V", "V", "V"], "cartesian_positions_angstrom": [[1.486, 8.771, -18.376], [1.504, 4.297, -18.375], [5.985, 6.537, -18.309], [1.484, 2.048, -18.379], [1.5, 6.533, -18.364], [6.003, 8.793, -18.269], [5.994, 4.282, -18.29], [6.006, 2.031, -18.26], [8.042, 0.909, -17.513], [8.006, 5.429, -17.524], [3.994, 7.672, -17.45], [3.982, 3.146, -17.437], [2.864, 0.92, -16.788], [0.021, 3.192, -16.784], [2.929, 5.401, -16.735], [0.033, 7.649, -16.746], [6.698, 7.618, -16.257], [5.294, 5.414, -16.257], [5.238, 0.906, -16.224], [6.705, 3.196, -16.214], [2.25, 7.688, -15.805], [2.199, 3.099, -15.726], [0.763, 5.445, -15.705], [4.612, 3.222, -14.893], [4.612, 7.628, -14.888], [7.485, 0.832, -14.777], [7.324, 5.415, -14.754], [1.806, 0.815, -14.469], [1.266, 4.103, -13.6], [7.738, 3.061, -12.955], [1.81, 6.755, -13.19], [6.506, 6.461, -12.309], [2.529, 2.067, -12.169], [8.924, 6.777, -10.953], [5.028, 2.286, -11.081], [4.067, 6.737, -11.078], [0.133, 2.138, -10.664], [4.485, 4.47, -9.346], [4.51, 0.024, -9.409], [9.025, 4.533, -9.202], [8.941, 8.865, -9.054], [6.648, 8.979, -7.757], [6.726, 4.519, -7.805], [2.304, -0.006, -7.802], [2.295, 4.505, -7.784], [6.75, 6.751, -6.324], [6.75, 2.25, -6.324], [2.25, 6.751, -6.324], [2.25, 2.25, -6.324], [0.0, 6.751, -4.631], [0.0, 2.25, -4.631], [4.5, 6.751, -4.631], [4.5, 2.25, -4.631], [0.0, 0.0, -2.94], [0.0, 4.501, -2.94], [4.5, 0.0, -2.94], [4.5, 4.501, -2.94], [6.75, 9.002, -1.47], [6.75, 4.501, -1.47], [2.25, 0.0, -1.47], [2.25, 4.501, -1.47], [6.75, 6.751, 0.0], [6.75, 2.25, 0.0], [2.25, 6.751, 0.0], [2.25, 2.25, 0.0], [0.0, 6.751, 1.693], [0.0, 2.25, 1.693], [4.5, 6.751, 1.693], [4.5, 2.25, 1.693], [0.0, 0.0, 3.384], [0.0, 4.501, 3.384], [4.5, 0.0, 3.384], [4.5, 4.501, 3.384], [6.75, 9.002, 4.854], [6.75, 4.501, 4.854], [2.25, 0.0, 4.854], [2.25, 4.501, 4.854], [6.75, 6.751, 6.324], [6.75, 2.25, 6.324], [2.25, 6.751, 6.324], [2.25, 2.25, 6.324], [0.012, 6.747, 8.033], [0.006, 2.245, 7.999], [4.487, 6.744, 8.021], [4.489, 2.242, 8.009], [4.342, 4.487, 9.703], [0.134, 4.468, 9.704], [4.337, -0.003, 9.706], [0.131, 0.022, 9.706], [6.74, 4.49, 11.013], [6.738, 8.994, 11.013], [2.238, 0.178, 11.348], [2.243, 4.3, 11.343], [1.983, 6.739, 11.87], [6.735, 2.24, 12.494], [6.719, 6.74, 12.488], [8.948, 6.69, 14.325], [8.928, 2.187, 14.352], [5.531, 4.447, 14.506], [5.53, 8.944, 14.506], [6.589, 6.691, 15.789], [6.591, 2.19, 15.795], [7.996, 4.44, 15.836], [7.995, 8.942, 15.836], [1.281, 4.438, 16.502], [4.302, 6.69, 16.496], [4.3, 2.189, 16.502], [1.282, 8.943, 16.5], [0.349, 6.69, 17.174], [0.347, 2.19, 17.175], [5.182, 4.437, 17.198], [5.182, 8.942, 17.199], [7.267, 5.565, 17.877], [7.266, 7.815, 17.877], [7.267, 3.315, 17.883], [7.267, 1.064, 17.882], [2.785, 5.566, 17.999], [2.783, 7.814, 17.999], [2.782, 1.065, 18.002], [2.781, 3.312, 18.003], [0.222, 4.441, 18.76], [0.223, 8.94, 18.756], [5.317, 6.689, 18.772], [5.318, 2.189, 18.774], [4.282, 4.439, 19.568], [4.281, 8.939, 19.567], [1.267, 6.689, 19.546], [1.265, 2.188, 19.548], [7.923, 6.688, 20.03], [7.923, 2.19, 20.031], [6.626, 4.442, 20.034], [6.624, 8.94, 20.032], [2.101, 4.438, 20.624], [2.1, 8.94, 20.624], [3.436, 6.69, 20.623], [3.436, 2.187, 20.625], [5.785, 6.689, 21.175], [5.786, 2.191, 21.176], [8.755, 4.439, 21.176], [8.755, 8.939, 21.166], [4.807, 4.44, 22.04], [4.802, 8.94, 22.041], [0.744, 6.69, 22.026], [0.744, 2.187, 22.027], [7.276, 7.812, 22.756], [7.27, 3.315, 22.762], [2.772, 5.564, 22.746], [2.772, 1.063, 22.748], [2.772, 7.814, 22.747], [2.773, 3.314, 22.747], [7.27, 5.564, 22.763], [7.276, 1.065, 22.756], [4.789, 6.69, 23.475], [4.79, 2.187, 23.476], [0.748, 8.94, 23.461], [0.754, 4.438, 23.474], [8.772, 6.688, 24.349], [8.768, 2.185, 24.347], [5.79, 8.942, 24.348], [5.774, 4.441, 24.367], [3.442, 8.939, 24.865], [3.427, 4.437, 24.869], [2.12, 6.69, 24.868], [2.118, 2.19, 24.871], [6.622, 6.702, 25.434], [6.619, 2.18, 25.446], [7.933, 8.937, 25.455], [7.93, 4.435, 25.426], [1.258, 8.937, 25.926], [1.251, 4.443, 25.932], [4.298, 6.688, 25.952], [4.299, 2.185, 25.954], [0.273, 6.7, 26.797], [0.276, 2.179, 26.787], [5.272, 8.942, 26.785], [5.237, 4.431, 26.82]]}}], "notes_on_the_results": {"notes": ["in cell 1 the two interfaces together are rich in the semiconductor's anions, as the search could choose among a face's endings and add atoms; a real contact with fewer to draw on could have another barrier", "at electron barriers under 0.14 eV the Fermi level is inside r²SCAN's own conduction band, whose electrons may hold the barrier up", "the search could add or remove atoms at the chemical potentials given, as if from a reservoir, and the interface energy includes what that gained; had the two crystals been their only source, with pure elements left over or the alloy's proportions shifted, the same cells would give 1.97 J/m², or less if those elements reacted in turn", "along (001) this ordered alloy is a stack of pure planes, and the search tried only three of each face's four endings, so which parent compound's layer meets the contact, and a surplus of up to a plane, may come from that limit or from only a slight preference"]}, "run_times": ["structure search with the learned potential PET-MAD (176 atoms): 811 s on 16 vCPUs (Intel Xeon).", "r²SCAN relaxation of a contact's cell in our DFT code (176 atoms): 150 s on 32 vCPUs (AMD EPYC).", "r²SCAN single point of a contact's cell in our DFT code (176 atoms): 146 s on 32 vCPUs (AMD EPYC).", "r²SCAN single point of the bulk semiconductor in our DFT code (4 atoms): 23 s on 16 vCPUs (Intel Xeon).", "r²SCAN single points of the bulk references in our DFT code, 4 runs (1 to 16 atoms): 3 to 33 s each on 8 vCPUs (AMD EPYC).", "r²SCAN single points of the bulk references in our DFT code, 3 runs (2 to 3 atoms): 4 to 6 s each on 16 vCPUs (AMD EPYC)."]}